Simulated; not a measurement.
{"formula": "FeNb4C2S4", "space_group": "P2/m", "property": "plasma frequency and Fermi velocity", "method": {"name": "r²SCAN", "program": "The DFT code and BoltzTraP2 26.3.1", "known_error": "In our tests on 28 metals, its plasma frequencies missed the measured ones by 13% in the median and were mostly too high, most of all in the magnets Fe and FeSn, at 1.7 and 2.6 times the measured."}, "notes": ["BoltzTraP2 interpolated the bands from 1320 irreducible k-points. The sums over the Fermi surface are at 300 K, without spin–orbit coupling. The plasma frequency is Drude's, unscreened. All electrons are taken to have one mean free path λ, which isn't calculated. Correlations that make electrons heavier are left out.", "These are the figures of the magnetic order that is given, and can change much with that order.", "The remaining notes are on the crystal's structure and ground state.", "r²SCAN can give a metal moments that are too large, or that the real one lacks, and can choose the wrong order.", "r²SCAN puts the magnetic metals Cr, Fe and Co too low in energy beside many of their compounds, so this crystal's energy above the hull may be too high."], "structure": {"cell": {"a": 5.755, "b": 3.317, "c": 8.817, "beta": 101.89}, "sites": [["Fe", "1a", 0, 0, 0], ["Nb", "2m", 0.1199, 0, 0.3688], ["Nb", "2n", 0.3715, 0.5, 0.6326], ["C", "1f", 0, 0.5, 0.5], ["C", "1g", 0.5, 0, 0.5], ["S", "2m", 0.271, 0, 0.8251], ["S", "2n", 0.2314, 0.5, 0.1729]], "relaxed_in": "r²SCAN", "starting_structure": "a calculated one from the Materials Project"}, "values": {"plasma_frequency_eV": 2.64, "rms_fermi_velocity_1e5_m_per_s": 3.85, "resistivity_times_mean_free_path_1e-16_ohm_m2": 28.9, "lowest_plasma_frequency_eV": 1.26, "highest_plasma_frequency_eV": 3.16, "resistivity_times_mean_free_path_along_best_axis_1e-16_ohm_m2": 21.0, "resistivity_times_mean_free_path_along_worst_axis_1e-16_ohm_m2": 109}, "ground_state": {"method": "r²SCAN", "program": "dft", "energy_above_hull_meV_per_atom": 18, "magnetic_order": "antiferromagnetic"}, "notes_on_the_results": {"notes": ["The plasma frequency is 3.16 eV along b, 3.07 at 3° from a and 1.26 at 3° from the normal to the ab plane, with a root mean square of 2.64. On their own k-mesh, these sums have 0.27 states per eV and atom at the Fermi level.", "The resistivity times λ is 21.0 × 10⁻¹⁶ Ω m² along b, 21.2 at 2° from a and 109 at 2° from the normal to the ab plane, with a harmonic mean of 28.9."]}, "run_times": {"this_property": ["r²SCAN single point with band energies, 9 runs (22 atoms, 300 k-points, spin-polarised): from 58 s (bands at 68 k-points) to 2.2 min (bands at 476 k-points) on 16 vCPUs (AMD EPYC), summing to 15 min.", "BoltzTraP2, band interpolation and Boltzmann transport, 4 runs (22 atoms, 16 bands): from 4 s (476 irreducible k-points) to 10 s (1,320 irreducible k-points) on 4 vCPUs (AMD EPYC), summing to 24 s.", "Together these used 4.1 vCPU-hours."]}}